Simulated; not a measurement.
{"formula": "GaSbTe2", "space_group": "R-3m", "property": "plasma frequency and Fermi velocity", "method": {"name": "r²SCAN+rVV10", "program": "The DFT code and BoltzTraP2 26.3.1", "known_error": "In our tests on 28 metals, its plasma frequencies missed the measured ones by 13% in the median and were mostly too high, most of all in the magnets Fe and FeSn, at 1.7 and 2.6 times the measured."}, "notes": ["BoltzTraP2 interpolated the bands from 11473 irreducible k-points. The sums over the Fermi surface are at 300 K, without spin–orbit coupling. The plasma frequency is Drude's, unscreened. All electrons are taken to have one mean free path λ, which isn't calculated. Correlations that make electrons heavier are left out."], "caution": "Some of these results are doubtful; see the notes after them.", "values": {"plasma_frequency_eV": 0.87, "rms_fermi_velocity_1e5_m_per_s": 5.83, "resistivity_times_mean_free_path_1e-16_ohm_m2": 450, "lowest_plasma_frequency_eV": 0.7, "highest_plasma_frequency_eV": 0.94, "resistivity_times_mean_free_path_along_best_axis_1e-16_ohm_m2": 384, "resistivity_times_mean_free_path_along_worst_axis_1e-16_ohm_m2": 686}, "structure": {"cell": {"a": 4.338, "c": 21.203}, "sites": [["Ga", "3a", 0, 0, 0], ["Sb", "3b", 0, 0, 0.5], ["Te", "6c", 0, 0, 0.2525]], "relaxed_in": "r²SCAN+rVV10", "starting_structure": "a calculated one from the Alexandria database"}, "ground_state": {"method": "r²SCAN+rVV10", "program": "dft", "energy_above_hull_meV_per_atom": 136, "magnetic_order": "none"}, "notes_on_the_results": {"notes": ["The plasma frequency is 0.94 eV in the ab plane and 0.70 along c, with a root mean square of 0.87. On their own k-mesh, these sums have 0.024 states per eV and atom at the Fermi level.", "The resistivity times λ is 384 × 10⁻¹⁶ Ω m² in the ab plane and 686 along c, with a harmonic mean of 450.", "In this method it has few carriers, whose number rests on a slight overlap of the bands, so these figures are only rough.", "The remaining notes are on the crystal's structure and ground state.", "The ground state's bands, in r²SCAN+rVV10, touch or overlap only slightly, and that functional can close a real gap."]}, "run_times": {"this_property": ["r²SCAN+rVV10 single point with band energies, 2 runs (4 atoms, 500 k-points): 10 s (bands at 88 k-points) and 12 s (bands at 213 k-points) on 4 vCPUs (AMD EPYC).", "r²SCAN+rVV10 single point with band energies, 13 runs (4 atoms, 500 k-points): from 7 s (bands at 320 k-points) to 23 s (bands at 2,868 k-points) on 16 vCPUs (AMD EPYC), summing to 2.9 min.", "BoltzTraP2, band interpolation and Boltzmann transport, 4 runs (4 atoms, 4 bands): from 6 s (88 irreducible k-points) to 16 s (1,248 irreducible k-points) on 4 vCPUs (AMD EPYC), summing to 42 s.", "BoltzTraP2, band interpolation and Boltzmann transport, 2 runs (4 atoms, 4 bands): 49 s (3,818 irreducible k-points) and 8.8 min (11,473 irreducible k-points) on 32 vCPUs.", "Together these used 6.0 vCPU-hours."]}}